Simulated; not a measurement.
{"formula": "Ca4Si2O7F2", "space_group": "P2_1/c", "property": "phonon spectrum", "method": {"name": "harmonic phonons by finite displacements in r²SCAN", "program": "The DFT code for the forces and phonopy 4.13 for the interpolation, with our own scripts for the force constants and sums", "known_error": "In our tests of r²SCAN on insulators without moments, the highest optical frequency at Γ, without any longitudinal shift, was typically 1.3% from the measured one (91 crystals) and the entropy at 298 K 1.2% (62), with nine in ten within about 6 and 4%, but one soft polar mode was 30% too low."}, "notes": ["The force constants are from frozen waves at 8 distinct wavevectors, on a superlattice that is at least 15 Å across.", "The LO–TO splitting is from Born charges and ε∞ found by perturbation theory with r²SCAN.", "The optical frequencies at Γ are without the shift of the longitudinal modes.", "The sums over the modes are given whether or not the crystal survives to each temperature, and leave out anharmonicity and thermal expansion.", "An instability between the calculated wavevectors could be missed, as could a weak one to a uniform strain.", "The Debye temperature is that of a Debye spectrum with the same mean frequency, and can lie far from the usual one, which rests on the sound waves.", "The dispersion's lines are in the reciprocal axes of the conventional cell, and run from Γ up to the wave that doubles the primitive cell. A point with * is interpolated, which is least sure for the lowest branches, and can make a real mode imaginary. At ζ = 0 the longitudinal modes have their shift for that direction. Only the lowest and the highest modes are listed, and … stands for the rest.", "Wavevectors q are in the reciprocal axes of the conventional cell.", "The remaining notes are on the crystal's structure and ground state.", "The gap in r²SCAN is typically 20 to 30% too narrow, by our tests."], "structure": {"cell": {"a": 7.524, "b": 10.527, "c": 10.88, "beta": 109.5}, "sites": [["Ca", "4e", 0.0296, 0.0847, 0.3159], ["Ca", "4e", 0.1639, 0.6326, 0.586], ["Ca", "4e", 0.3298, 0.1351, 0.9239], ["Ca", "4e", 0.4703, 0.5964, 0.2007], ["Si", "4e", 0.227, 0.194, 0.6326], ["Si", "4e", 0.3477, 0.6918, 0.8778], ["O", "4e", 0.0887, 0.2358, 0.4904], ["O", "4e", 0.2184, 0.0467, 0.67], ["O", "4e", 0.2291, 0.2187, 0.2559], ["O", "4e", 0.2209, 0.7195, 0.2599], ["O", "4e", 0.3024, 0.5447, 0.8374], ["O", "4e", 0.3612, 0.7324, 0.0242], ["O", "4e", 0.4363, 0.2292, 0.6209], ["F", "4e", 0.0748, -0.0005, 0.8968], ["F", "4e", 0.4274, 0.505, 0.6003]], "relaxed_in": "r²SCAN", "starting_structure": "a measured one from the Crystallography Open Database"}, "values": {"has_imaginary_modes": false, "highest_frequency_cm-1": 1075, "optical_frequencies_at_gamma_cm-1": [79, 85, 97, 99, 104, 105, 107, 111, 115, 116, 118, 121, 124, 124, 126, 128, 140, 141, 142, 144, 145, 146, 152, 156, 157, 158, 160, 160, 163, 163, 165, 165, 167, 167, 170, 171, 174, 176, 180, 188, 194, 197, 199, 202, 203, 210, 210, 214, 216, 217, 220, 222, 222, 225, 228, 232, 235, 236, 236, 237, 240, 241, 243, 245, 248, 250, 251, 253, 257, 258, 261, 261, 264, 266, 266, 268, 271, 273, 274, 279, 280, 283, 285, 288, 289, 291, 292, 294, 298, 299, 302, 302, 306, 306, 310, 315, 317, 328, 329, 332, 334, 336, 337, 339, 341, 345, 348, 348, 351, 357, 360, 360, 368, 368, 371, 375, 383, 391, 406, 409, 422, 435, 435, 440, 447, 463, 463, 464, 465, 481, 481, 488, 488, 502, 503, 506, 506, 526, 531, 535, 546, 549, 550, 552, 562, 645, 649, 650, 650, 841, 842, 848, 849, 906, 909, 912, 916, 947, 948, 950, 950, 965, 968, 969, 982, 982, 985, 989, 998, 1013, 1021, 1022, 1024, 1025, 1034, 1040, 1063], "highest_longitudinal_frequency_at_gamma_cm-1": 1075, "frequencies_at_zone_boundary_cm-1": {"q = (0, 1/2, 0)": [58, 58, 68, 68, 77, 77, 103, 103, 107, 107, 114, 114, 120, 120, 122, 122, 127, 127, 131, 131, 142, 142, 144, 144, 148, 148, 150, 150, 151, 151, 163, 163, 163, 163, 169, 169, 170, 170, 175, 175, 182, 182, 186, 186, 188, 188, 199, 199, 202, 202, 216, 216, 223, 223, 227, 227, 229, 229, 235, 235, 236, 236, 241, 241, 248, 248, 250, 250, 253, 253, 255, 255, 259, 259, 261, 261, 270, 270, 271, 271, 273, 273, 285, 285, 291, 291, 291, 291, 293, 293, 295, 295, 300, 300, 304, 304, 310, 310, 320, 320, 324, 324, 334, 334, 338, 338, 346, 346, 350, 350, 355, 355, 357, 357, 368, 368, 373, 373, 387, 387, 398, 398, 411, 411, 435, 435, 451, 451, 463, 463, 464, 464, 483, 483, 485, 485, 504, 504, 505, 505, 530, 530, 544, 544, 550, 550, 560, 560, 647, 647, 651, 651, 844, 844, 846, 846, 908, 908, 914, 914, 955, 955, 956, 956, 963, 963, 982, 982, 986, 986, 999, 999, 1022, 1022, 1024, 1024, 1026, 1026, 1063, 1063], "q = (0, 0, 1/2)": [62, 62, 64, 64, 78, 78, 95, 95, 104, 104, 116, 116, 121, 121, 125, 125, 125, 125, 134, 134, 136, 136, 141, 141, 146, 146, 150, 150, 154, 154, 157, 157, 164, 164, 169, 169, 173, 173, 179, 179, 182, 182, 190, 190, 194, 194, 203, 203, 207, 207, 213, 213, 220, 220, 226, 226, 230, 230, 234, 234, 241, 241, 243, 243, 243, 243, 247, 247, 252, 252, 258, 258, 260, 260, 262, 262, 268, 268, 270, 270, 273, 273, 278, 278, 282, 282, 284, 284, 288, 288, 297, 297, 306, 306, 311, 311, 312, 312, 326, 326, 332, 332, 340, 340, 341, 341, 342, 342, 349, 349, 351, 351, 351, 351, 369, 369, 379, 379, 384, 384, 405, 405, 409, 409, 436, 436, 444, 444, 463, 463, 465, 465, 482, 482, 488, 488, 503, 503, 505, 505, 528, 528, 542, 542, 552, 552, 560, 560, 647, 647, 650, 650, 841, 841, 848, 848, 909, 909, 914, 914, 947, 947, 951, 951, 967, 967, 981, 981, 987, 987, 1004, 1004, 1021, 1021, 1024, 1024, 1032, 1032, 1064, 1064], "q = (0, 1/2, 1/2)": [65, 65, 84, 84, 85, 85, 96, 96, 103, 103, 103, 103, 118, 118, 119, 119, 126, 126, 132, 132, 136, 136, 146, 146, 151, 151, 151, 151, 157, 157, 165, 165, 166, 166, 169, 169, 174, 174, 177, 177, 180, 180, 187, 187, 194, 194, 198, 198, 206, 206, 209, 209, 211, 211, 213, 213, 228, 228, 231, 231, 243, 243, 244, 244, 247, 247, 249, 249, 252, 252, 255, 255, 259, 259, 265, 265, 270, 270, 274, 274, 276, 276, 280, 280, 281, 281, 293, 293, 295, 295, 301, 301, 304, 304, 308, 308, 312, 312, 319, 319, 328, 328, 329, 329, 343, 343, 346, 346, 349, 349, 351, 351, 360, 360, 369, 369, 376, 376, 376, 376, 402, 402, 413, 413, 435, 435, 448, 448, 464, 464, 464, 464, 484, 484, 484, 484, 505, 505, 505, 505, 533, 533, 537, 537, 554, 554, 558, 558, 649, 649, 649, 649, 845, 845, 845, 845, 911, 911, 912, 912, 955, 955, 957, 957, 962, 962, 980, 980, 986, 986, 997, 997, 1021, 1021, 1023, 1023, 1030, 1030, 1066, 1066], "q = (1/2, 0, 1/2)": [70, 70, 83, 83, 84, 84, 95, 95, 100, 100, 103, 103, 116, 116, 121, 121, 125, 125, 129, 129, 134, 134, 141, 141, 145, 145, 153, 153, 156, 156, 162, 162, 165, 165, 175, 175, 181, 181, 183, 183, 188, 188, 193, 193, 199, 199, 203, 203, 207, 207, 209, 209, 215, 215, 225, 225, 227, 227, 229, 229, 239, 239, 243, 243, 245, 245, 247, 247, 255, 255, 257, 257, 260, 260, 265, 265, 269, 269, 270, 270, 272, 272, 279, 279, 279, 279, 285, 285, 289, 289, 293, 293, 302, 302, 304, 304, 307, 307, 315, 315, 320, 320, 326, 326, 331, 331, 344, 344, 353, 353, 356, 356, 363, 363, 368, 368, 379, 379, 388, 388, 396, 396, 399, 399, 422, 422, 429, 429, 484, 484, 490, 490, 500, 500, 507, 507, 516, 516, 525, 525, 537, 537, 542, 542, 550, 550, 553, 553, 629, 629, 638, 638, 844, 844, 865, 865, 908, 908, 914, 914, 948, 948, 950, 950, 971, 971, 983, 983, 989, 989, 1002, 1002, 1012, 1012, 1024, 1024, 1030, 1030, 1049, 1049], "q = (1/2, 0, 0)": [72, 73, 74, 75, 82, 84, 91, 94, 98, 102, 108, 108, 116, 117, 121, 124, 125, 126, 129, 130, 136, 137, 142, 143, 143, 148, 152, 153, 154, 157, 160, 163, 164, 172, 173, 175, 175, 179, 182, 185, 189, 192, 193, 193, 194, 197, 199, 200, 207, 208, 210, 213, 214, 215, 216, 221, 225, 230, 231, 232, 236, 239, 243, 246, 246, 247, 248, 252, 253, 255, 258, 259, 261, 261, 262, 262, 264, 267, 268, 270, 273, 274, 275, 276, 280, 281, 290, 290, 290, 291, 296, 296, 298, 300, 300, 301, 307, 311, 311, 315, 319, 322, 326, 330, 333, 334, 337, 344, 345, 350, 356, 356, 359, 367, 368, 368, 371, 372, 376, 391, 392, 396, 406, 422, 425, 429, 430, 430, 483, 486, 491, 492, 499, 499, 506, 510, 514, 520, 524, 525, 526, 529, 532, 543, 548, 557, 558, 561, 629, 630, 634, 641, 840, 847, 852, 873, 905, 910, 911, 915, 946, 948, 949, 952, 974, 979, 985, 986, 988, 990, 998, 1002, 1010, 1018, 1020, 1021, 1028, 1033, 1047, 1052], "q = (1/2, 1/2, 0)": [74, 74, 75, 75, 84, 84, 94, 94, 102, 102, 106, 106, 108, 108, 115, 115, 127, 127, 132, 132, 135, 135, 140, 140, 148, 148, 155, 155, 163, 163, 166, 166, 173, 173, 176, 176, 179, 179, 184, 184, 187, 187, 192, 192, 197, 197, 200, 200, 202, 202, 212, 212, 213, 213, 224, 224, 229, 229, 233, 233, 238, 238, 243, 243, 243, 243, 248, 248, 252, 252, 255, 255, 256, 256, 261, 261, 265, 265, 271, 271, 274, 274, 275, 275, 285, 285, 291, 291, 294, 294, 295, 295, 297, 297, 302, 302, 308, 308, 314, 314, 317, 317, 326, 326, 336, 336, 345, 345, 345, 345, 358, 358, 363, 363, 364, 364, 376, 376, 385, 385, 395, 395, 403, 403, 427, 427, 430, 430, 487, 487, 490, 490, 502, 502, 505, 505, 516, 516, 526, 526, 531, 531, 539, 539, 549, 549, 559, 559, 631, 631, 634, 634, 846, 846, 856, 856, 907, 907, 913, 913, 956, 956, 959, 959, 972, 972, 977, 977, 986, 986, 1001, 1001, 1010, 1010, 1024, 1024, 1039, 1039, 1044, 1044], "q = (1/2, 1/2, 1/2)": [75, 75, 79, 79, 86, 86, 93, 93, 105, 105, 107, 107, 110, 110, 113, 113, 123, 123, 125, 125, 134, 134, 135, 135, 152, 152, 155, 155, 161, 161, 167, 167, 171, 171, 174, 174, 181, 181, 186, 186, 192, 192, 193, 193, 194, 194, 199, 199, 207, 207, 215, 215, 217, 217, 220, 220, 228, 228, 228, 228, 237, 237, 239, 239, 247, 247, 250, 250, 254, 254, 255, 255, 258, 258, 260, 260, 267, 267, 267, 267, 272, 272, 272, 272, 283, 283, 289, 289, 293, 293, 295, 295, 300, 300, 304, 304, 307, 307, 313, 313, 320, 320, 323, 323, 334, 334, 345, 345, 355, 355, 358, 358, 365, 365, 367, 367, 380, 380, 381, 381, 396, 396, 396, 396, 423, 423, 427, 427, 487, 487, 488, 488, 501, 501, 507, 507, 518, 518, 527, 527, 535, 535, 537, 537, 551, 551, 555, 555, 632, 632, 634, 634, 851, 851, 853, 853, 910, 910, 911, 911, 957, 957, 959, 959, 976, 976, 976, 976, 982, 982, 995, 995, 1017, 1017, 1023, 1023, 1041, 1041, 1041, 1041]}, "dispersion_cm-1": {"(ζ, 0, 0)": {"ζ = 0": [0, 0, 0, 79, 85, 97, 99, 104, 105, 107, 111, 115, 117, 118, 121, 124, 126, "…", 1025, 1034, 1040, 1053, 1063], "ζ = 1/4*": [45, 51, 76, 78, 88, 88, 99, 100, 101, 105, 109, 110, 117, 117, 121, 121, "…", 1028, 1028, 1034, 1052, 1056], "ζ = 1/2": [72, 73, 74, 75, 82, 84, 91, 94, 98, 101, 108, 108, 116, 117, 121, "…", 1021, 1028, 1033, 1047, 1052]}, "(0, ζ, 0)": {"ζ = 0": [0, 0, 0, 79, 85, 97, 101, 104, 105, 108, 111, 115, 117, 118, 121, 124, 124, "…", 1024, 1025, 1034, 1040, 1075], "ζ = 1/4*": [32, 35, 58, 73, 79, 88, 97, 102, 104, 106, 109, 116, 118, 121, 121, "…", 1024, 1025, 1031, 1050, 1072], "ζ = 1/2": [58, 58, 68, 68, 77, 77, 103, 103, 107, 107, 114, 114, 120, 120, 122, 122, 127, 127, 131, 131, 142, 142, 144, 144, 148, 148, 150, 150, 151, 151, "…", 999, 999, 1022, 1022, 1024, 1024, 1026, 1026, 1063, 1063]}, "(0, 0, ζ)": {"ζ = 0": [0, 0, 0, 79, 85, 97, 99, 104, 105, 107, 111, 115, 117, 118, 121, 124, 125, "…", 1024, 1025, 1040, 1063, 1064], "ζ = 1/4*": [33, 33, 53, 81, 85, 91, 97, 98, 101, 105, 110, 113, 116, 118, 119, "…", 1024, 1026, 1038, 1064, 1064], "ζ = 1/2": [62, 62, 64, 64, 78, 78, 95, 95, 104, 104, 116, 116, 121, 121, 125, 125, 125, 125, 134, 134, 136, 136, 141, 141, 146, 146, 150, 150, 154, 154, "…", 1004, 1004, 1021, 1021, 1024, 1024, 1032, 1032, 1064, 1064]}}, "density_of_states": {"bin_width_cm-1": 100, "percent_of_modes": [5, 21, 25, 16, 7, 7, 2, 0, 2, 8, 5]}, "mean_frequency_cm-1": 392, "mean_frequency_by_element_cm-1": {"Ca": 222, "Si": 595, "O": 468, "F": 268}, "debye_temperature_of_the_mean_frequency_K": 753, "widest_gap_cm-1": 189, "branch_groups": [{"branches": 128, "range_cm-1": [0, 451], "kinetic_energy_percent": {"O": 38, "Ca": 37, "F": 19}}, {"branches": 20, "range_cm-1": [463, 562], "kinetic_energy_percent": {"O": 72, "Si": 24}}, {"branches": 4, "range_cm-1": [629, 651], "kinetic_energy_percent": {"Si": 57, "O": 41}}, {"branches": 4, "range_cm-1": [840, 881], "kinetic_energy_percent": {"O": 88, "Si": 12}}, {"branches": 4, "range_cm-1": [905, 916], "kinetic_energy_percent": {"O": 81, "Si": 18}}, {"branches": 20, "range_cm-1": [946, 1075], "kinetic_energy_percent": {"O": 62, "Si": 37}}], "zero_point_energy_meV_per_atom": 73.0, "vibrational_free_energy_meV_per_atom": {"50 K": 73, "100 K": 72, "200 K": 63, "298 K": 47, "600 K": -37, "1000 K": -203}, "vibrational_entropy_J_per_K_mol_atoms": {"50 K": 0.9, "100 K": 4.3, "200 K": 12.3, "298 K": 19.0, "600 K": 33.5, "1000 K": 45.5}, "isochoric_heat_capacity_J_per_K_mol_atoms": {"50 K": 2.5, "100 K": 7.9, "200 K": 15.0, "298 K": 18.5, "600 K": 22.6, "1000 K": 24.0}, "isochoric_specific_heat_at_298_K_J_per_g_K": 0.756, "mean_on_site_force_constant_N_per_m": {"Ca": 135, "Si": 761, "O": 291, "F": 86}, "rms_displacement_along_one_axis_at_298_K_Å": {"Ca": 0.084, "Si": 0.069, "O": 0.102, "F": 0.096}, "rms_displacement_along_one_axis_at_0_K_Å": {"Ca": 0.048, "Si": 0.042, "O": 0.061, "F": 0.061}, "rms_displacement_by_axis_at_298_K_Å": {"Ca": {"a": 0.081, "b": 0.081, "c": 0.088}, "Si": {"a": 0.066, "b": 0.07, "c": 0.07}, "O": {"a": 0.097, "b": 0.097, "c": 0.11}, "F": {"a": 0.099, "b": 0.097, "c": 0.092}}}, "ground_state": {"method": "r²SCAN", "program": "dft", "energy_above_hull_meV_per_atom": 0, "magnetic_order": "none"}, "notes_on_the_results": {"notes": ["The zone's boundary is listed only where a wave doubles the cell. The softest mode there has 38% of its kinetic energy on Ca, 38% on O and 14% on Si, and moves the atoms mostly along c. O moves furthest."]}, "run_times": {"this_property": ["r²SCAN single point, 409 runs: from 20 s (60 atoms, 32 k-points) to 4.0 min (120 atoms, 16 k-points) on 16 vCPUs, summing to 7.7 h.", "r²SCAN DFPT permittivity and Born charges with their ground state (60 atoms, 20 k-points, further k-points of its own for the field's response): 63 s on 16 vCPUs (AMD EPYC).", "phonopy, phonon spectrum and thermal properties from given force constants (60 atoms): 58 s on 4 vCPUs (Intel Xeon).", "phonopy, phonon density of states from given force constants (60 atoms): 7 s on 4 vCPUs (Intel Xeon).", "phonopy, phonon dispersion from given force constants (60 atoms): 4 s on 4 vCPUs (Intel Xeon).", "Together these used 123 vCPU-hours."]}}